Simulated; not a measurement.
{"title": "The residual resistivity of TiAl (L10) with a long-range order of 0.75", "composition, at.%": {"Ti": 50.0, "Al": 50.0}, "the perfect crystal": "TiAl (L10), P4/mmm (123)", "series": ["The residual resistivity of TiAl (L10) as it loses its order", "The residual resistivity of aluminides with a long-range order of about 0.75"], "method": "The Kubo–Greenwood formula, summed by our own script on the levels and velocities of plane-wave PAW DFT in VASP 6.6.1, in r²SCAN, PBEsol and LDA, all on structures that PBEsol relaxed at 400 eV on 2×2×2 k-points. Each method has one self-consistent run on each cell, on 8 other inequivalent k-points, at 400 eV, with a Gaussian smearing of 0.1 eV and the PBE PAW datasets Al and Ti_pv. The runs have no spin, and no moments were tried. A periodic cell conducts perfectly by itself, so each one's conductivity, as a mean over directions, was summed with an added scattering rate η of 0.1 to 0.5 eV (a Lorentzian's half width), and fitted to 1/(ρ + aη) + cη. The result is the cells' mean ρ, and the extrapolation is our own. The atoms are at rest, so it leaves out phonons, as well as grain boundaries, surfaces, spin–orbit coupling and localisation beyond the cell.", "structures found by": "Three supercells of different shapes each had 102 Ti and 102 Al sites. In each, 13 random atoms of each element swapped places. The long-range order is 1 less the shares of each element's sites that hold the other, so that 0 is random. Each cell was shaken and relaxed on the learned potential PET-MAD, and PBEsol then relaxed its atoms and its cell. The disorder is frozen in, and wasn't annealed. We didn't calculate whether the crystal would hold so much, or would hold it in this form, so a real film may instead have other defects, clusters or a second phase.", "our tests": "We compared about 680 of our results with about 3 defects for each 100 sites, in PBEsol, with the dilute limit by another method and program, which they needn't match exactly. In hosts with ample carriers, about 530 defects with no spin gave a median of 0.99 times that limit, with four fifths between 0.78 and 1.22 times, and all between 0.3 and 2.5. Another 70 weak scatterers, whose limit is under 5 µΩ·cm, gave 0.8 to 2.3 times, and 34 that were run with spin 0.2 to 1.9. In semimetals and other hosts with few carriers, 46 gave 0.1 to 3.3 times. That leaves out the cases that we call unresolved and ten whose guests lay in another place, and no larger amount was compared. The functionals share these errors, so their spread is no bound on them.", "lab check": "This method narrowly passed its lab check on crystals. r²SCAN (or PBEsol, for three with moments) was off by a factor of 1.32 on average, where our limit for passing is 1.35, against the measured residual resistivities of 21 crystals with 2 to 26% of vacancies or solutes. It gave 0.6 to 1.3 times the measured value, but 3.5 times for one nitride whose perfect crystal is unstable. It put in the right order all ten pairs that differ only in amount, and whose measured values differ by over 20%. None had interstitials or exchanged atoms, and none was of NiAl, TiN, Ru, Mo, Rh or Ir.", "doubts": ["These cells have no spin, though r²SCAN gives their host or guest moments in some of our other runs. So r²SCAN's value may not be for its own lowest state."], "results": {"r²SCAN": {"the residual resistivity, in µΩ·cm": 133, "the same from each cell alone, µΩ·cm": [132, 134, 133], "the same from η of 0.2 to 0.6 eV, µΩ·cm": 134, "the same for the perfect crystal, which should give zero, µΩ·cm": 2.1, "states at the Fermi level, per eV and atom": 0.79, "the perfect crystal's states there": 0.75, "energy over the perfect crystal, eV per atom": 0.069}, "PBEsol": {"the residual resistivity, in µΩ·cm": 129, "the same from each cell alone, µΩ·cm": [126, 132, 129], "the same from η of 0.2 to 0.6 eV, µΩ·cm": 130, "the same for the perfect crystal, which should give zero, µΩ·cm": 2.7, "states at the Fermi level, per eV and atom": 0.87, "the perfect crystal's states there": 0.89, "energy over the perfect crystal, eV per atom": 0.058}, "LDA": {"the residual resistivity, in µΩ·cm": 128, "the same from each cell alone, µΩ·cm": [125, 132, 128], "the same from η of 0.2 to 0.6 eV, µΩ·cm": 129, "the same for the perfect crystal, which should give zero, µΩ·cm": 2.8, "states at the Fermi level, per eV and atom": 0.88, "the perfect crystal's states there": 0.91, "energy over the perfect crystal, eV per atom": 0.06}}, "the methods' range, as % of their mean": 4, "the relaxed cells, in PBEsol": {"density, g/cm³": 3.91, "the perfect crystal's density, g/cm³": 3.94, "swelling over the perfect crystal with as many sites, % by volume (unsure by 0.5 points or more)": 0.7, "the largest principal strain of any cell against the perfect crystal, at equal volumes, % (unsure by up to 2 points)": 1.1, "rms move of the atoms from their sites, Å": 0.06, "shortest and typical distance from an atom of the first element to the nearest of the second, Å": {"Al–Al": [2.73, 2.79], "Al–Ti": [2.67, 2.78], "Ti–Ti": [2.68, 2.78]}}, "the first cell": {"vectors, Å": [[-0.018, 11.232, -8.043], [-14.053, -2.776, -4.009], [-5.664, 8.451, 12.089]], "atoms, Å": [["Al", -15.56, 7.06, 6.06], ["Al", -16.9, 5.68, 3.97], ["Al", -16.96, 16.89, 0.09], ["Al", -16.93, 8.47, 0.02], ["Al", -16.92, 8.49, 4.04], ["Al", -16.92, 11.29, -4.02], ["Al", -15.56, 12.68, 1.97], ["Al", -16.91, 11.28, 4.11], ["Al", -16.94, 14.06, 0.0], ["Al", -14.06, 0.03, -3.97], ["Al", -12.63, 4.24, -1.96], ["Al", -14.06, 2.82, -4.02], ["Al", -14.03, 2.88, 0.08], ["Al", -14.06, 2.87, 4.05], ["Al", -14.07, 5.65, -8.02], ["Al", -14.05, 5.61, -4.04], ["Al", -12.69, 7.08, 2.03], ["Al", -14.03, 5.66, 0.02], ["Al", -14.09, 5.69, 4.07], ["Al", -14.12, 16.87, 0.05], ["Al", -14.08, 8.47, -8.01], ["Al", -14.07, 8.44, -3.99], ["Al", -14.1, 8.51, 4.05], ["Al", -14.13, 8.49, 8.08], ["Al", -14.06, 11.26, -4.03], ["Al", -14.14, 11.25, -0.01], ["Al", -7.05, 4.25, -6.01], ["Al", -14.11, 11.29, 4.05], ["Al", -14.12, 14.11, -0.02], ["Al", -14.12, 14.07, 4.03], ["Al", -11.27, 0.01, -3.98], ["Al", -11.28, 11.25, -8.03], ["Al", -11.24, 2.82, -4.03], ["Al", -11.22, 2.83, 0.05], ["Al", -11.25, 14.07, -3.99], ["Al", -11.23, 5.62, -8.01], ["Al", -11.23, 5.63, -4.05], ["Al", -11.24, 5.63, 0.04], ["Al", -11.27, 8.44, -8.02], ["Al", -11.24, 8.43, -4.02], ["Al", -11.32, 8.46, 0.01], ["Al", -11.28, 8.46, 8.05], ["Al", -11.27, 11.25, -4.0], ["Al", -11.3, 11.24, 0.03], ["Al", -11.29, 11.28, 4.02], ["Al", -9.91, 15.5, 2.01], ["Al", -11.31, 14.06, 4.02], ["Al", -8.44, 11.26, -8.03], ["Al", -8.44, 2.8, -3.99], ["Al", -7.04, 4.22, 2.02], ["Al", -8.45, 2.82, -0.02], ["Al", -8.45, 14.04, -4.0], ["Al", -8.44, 5.66, -3.97], ["Al", -8.48, 5.68, 4.05], ["Al", -8.47, 5.67, 8.03], ["Al", -8.43, 8.42, -8.04], ["Al", -8.44, 8.43, -4.02], ["Al", -8.49, 8.46, 0.04], ["Al", -7.03, 9.88, 6.0], ["Al", -8.46, 8.45, 4.02], ["Al", -8.47, 8.46, 8.09], ["Al", -8.44, 11.24, -4.01], ["Al", -8.47, 11.27, 0.04], ["Al", -8.44, 11.32, 4.01], ["Al", -8.48, 11.26, 8.06], ["Al", -7.06, 15.51, 2.02], ["Al", -8.48, 14.07, -0.01], ["Al", -8.5, 14.09, 4.09], ["Al", -8.49, 16.88, 4.06], ["Al", -5.65, 11.23, -8.04], ["Al", -5.61, 2.83, -3.99], ["Al", -5.62, 2.81, -0.01], ["Al", -5.64, 14.04, -3.99], ["Al", -5.63, 5.65, -3.97], ["Al", -5.61, 5.61, 0.01], ["Al", -5.62, 5.65, 4.04], ["Al", -18.3, 4.28, 6.04], ["Al", -5.66, 5.66, 8.0], ["Al", -5.65, 8.46, -8.04], ["Al", -5.65, 8.43, -4.0], ["Al", -4.23, 9.82, 2.01], ["Al", -5.64, 8.48, 4.0], ["Al", -5.67, 8.46, 8.07], ["Al", -5.65, 11.23, -4.02], ["Al", -4.28, 12.69, 2.0], ["Al", -5.66, 11.24, 0.0], ["Al", -18.33, 9.9, 2.0], ["Al", -5.67, 11.27, 8.12], ["Al", -5.69, 14.05, -0.01], ["Al", -5.71, 14.11, 4.07], ["Al", -5.67, 16.89, 4.1], ["Al", -2.84, 11.21, -8.06], ["Al", -2.83, 2.81, 0.01], ["Al", -2.87, 14.04, -3.99], ["Al", -2.83, 5.61, -4.03], ["Al", -2.81, 5.6, 0.03], ["Al", -2.83, 8.43, -4.0], ["Al", -2.81, 8.41, 0.02], ["Al", -2.83, 11.23, -4.01], ["Al", -2.83, 11.24, -0.01], ["Al", -14.06, 8.45, -12.03], ["Al", -5.67, 14.05, 8.06], ["Ti", -15.59, 4.31, 6.05], ["Ti", -16.89, 2.87, 3.99], ["Ti", -15.43, 7.1, 1.97], ["Ti", -16.87, 5.77, 0.04], ["Ti", -9.86, 9.82, -9.97], ["Ti", -15.56, 9.95, 2.05], ["Ti", -15.56, 9.81, 6.05], ["Ti", -15.51, 12.72, -2.11], ["Ti", -16.95, 11.2, -0.06], ["Ti", -9.77, 4.22, -5.93], ["Ti", -15.55, 15.44, 2.02], ["Ti", -12.65, 1.51, -1.96], ["Ti", -12.63, 1.44, 1.99], ["Ti", -14.12, 0.12, 0.03], ["Ti", -12.58, 4.31, 2.15], ["Ti", -12.68, 15.45, -1.99], ["Ti", -12.68, 7.02, -5.99], ["Ti", -12.64, 6.96, -2.08], ["Ti", -12.81, 7.12, 6.13], ["Ti", -12.73, 7.1, 10.02], ["Ti", -12.68, 9.86, -6.04], ["Ti", -12.68, 9.8, -1.98], ["Ti", -12.68, 9.81, 2.06], ["Ti", -14.26, 8.5, 0.0], ["Ti", -12.67, 9.98, 6.06], ["Ti", -7.01, 1.45, -2.01], ["Ti", -12.7, 12.64, -1.94], ["Ti", -12.79, 12.66, 1.95], ["Ti", -12.67, 15.49, 2.02], ["Ti", -7.0, 6.98, -6.05], ["Ti", -9.84, 1.36, -2.02], ["Ti", -9.85, 12.62, -6.0], ["Ti", -9.89, 4.2, -2.02], ["Ti", -9.78, 4.21, 2.02], ["Ti", -9.8, 4.21, 6.01], ["Ti", -9.83, 7.04, -6.06], ["Ti", -9.86, 7.06, -1.94], ["Ti", -9.94, 7.06, 2.08], ["Ti", -9.89, 7.06, 6.07], ["Ti", -11.29, 5.72, 4.14], ["Ti", -9.92, 18.25, 2.0], ["Ti", -11.31, 16.83, -0.05], ["Ti", -9.86, 9.84, -6.02], ["Ti", -9.86, 9.87, -2.01], ["Ti", -9.84, 9.88, 2.11], ["Ti", -9.8, 9.89, 6.02], ["Ti", -11.29, 8.45, 4.1], ["Ti", -4.19, 1.39, -2.02], ["Ti", -9.88, 12.63, -1.95], ["Ti", -9.95, 12.72, 2.01], ["Ti", -9.99, 12.73, 6.07], ["Ti", -11.32, 14.09, 0.03], ["Ti", -4.23, 7.06, -5.99], ["Ti", -7.02, 1.46, 2.04], ["Ti", -7.07, 4.24, -1.97], ["Ti", -7.08, 4.25, 6.03], ["Ti", -7.03, 7.04, -1.92], ["Ti", -7.09, 6.98, 1.99], ["Ti", -8.42, 5.66, -0.01], ["Ti", -7.04, 7.1, 6.07], ["Ti", -7.0, 7.04, 10.06], ["Ti", -7.05, 9.84, -6.0], ["Ti", -7.05, 9.86, -1.96], ["Ti", -6.99, 9.85, 1.97], ["Ti", -7.08, 9.87, 10.15], ["Ti", -7.04, 12.68, -2.01], ["Ti", -7.06, 12.74, 2.06], ["Ti", -7.06, 12.62, 6.02], ["Ti", -1.43, 4.18, -2.05], ["Ti", -7.13, 15.5, 6.12], ["Ti", -1.42, 9.83, -6.04], ["Ti", -4.24, 12.6, -6.03], ["Ti", -4.24, 4.22, -2.01], ["Ti", -4.27, 4.19, 2.05], ["Ti", -4.35, 15.42, -1.95], ["Ti", -4.19, 7.07, -1.94], ["Ti", -4.16, 7.05, 2.04], ["Ti", -4.22, 7.05, 5.96], ["Ti", -4.24, 9.83, -6.03], ["Ti", -4.24, 9.84, -2.0], ["Ti", -5.7, 8.37, 0.04], ["Ti", -4.29, 9.89, 6.12], ["Ti", -18.29, 7.06, 6.04], ["Ti", -4.24, 12.58, -2.0], ["Ti", -5.6, 11.29, 3.97], ["Ti", -12.7, 1.44, -5.92], ["Ti", -4.3, 15.52, 1.99], ["Ti", -18.29, 12.68, 2.01], ["Ti", -12.68, 7.05, -9.96], ["Ti", -1.44, 12.63, -5.99], ["Ti", -15.51, 1.41, -1.91], ["Ti", -15.49, 12.68, -5.99], ["Ti", -1.38, 6.99, -2.02], ["Ti", -15.36, 4.2, -2.0], ["Ti", -15.43, 4.32, 2.05], ["Ti", -2.75, 5.65, 4.07], ["Ti", -15.5, 7.04, -5.99], ["Ti", -15.44, 7.03, -2.0], ["Ti", -15.47, 9.85, -6.03], ["Ti", -15.49, 9.91, -2.01], ["Ti", -12.67, 9.86, -10.01], ["Ti", -12.62, 4.21, -6.1]]}, "run_times": ["relaxations with the learned potential PET-MAD, and not DFT, 4 runs (204 atoms): 42 to 51 s each on 4 vCPUs (AMD EPYC).", "PBEsol relaxation, in VASP, 4 runs (204 atoms): 666 to 4,304 s each on 32 vCPUs (AMD EPYC, Intel Xeon).", "r²SCAN single point with optical matrix elements, in VASP, 6 runs (204 atoms): 2,502 to 4,524 s each on 32 vCPUs (AMD EPYC, Intel Xeon).", "PBEsol single point with optical matrix elements, in VASP, 6 runs (204 atoms): 1,374 to 3,880 s each on 32 vCPUs (AMD EPYC, Intel Xeon).", "LDA single point with optical matrix elements, in VASP, 6 runs (204 atoms): 1,421 to 3,550 s each on 32 vCPUs (AMD EPYC, Intel Xeon)."]}